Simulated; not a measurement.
{"formula": "Nb2O5", "space_group": "P1", "property": "point defect", "of": {"defect": "interstitial H"}, "method": {"name": "r²SCAN supercell at one k-point, searched from several starting structures in PBEsol, corrected for its size, and set against HSE06's band edges", "program": "VASP 6.6.1, with our DFT code for the band edges and the permittivity, and pydefect 0.10.1 for the correction", "known_error": "Hydrogen's levels were 0.07 eV from measured ones on average in eight semiconductors, though in wide gaps it came out deep where a shallow state is also seen; formation energies were 0.5 eV off for Schottky and Frenkel pairs, nearly all in halides, and a like calculation of neutral oxygen vacancies was 0.8 eV off."}, "notes": ["Charges from +1 to −1 were calculated, in a supercell of 168 atoms whose images lie 11.4 Å apart. There, at one mean-value k-point, away from Γ, VASP relaxed twelve defect structures with PBEsol, and then, with r²SCAN, the best at each charge that the defect held. A relaxation stops, often at its first step in the second functional, once it is predicted to gain under 4 meV more in the first or 8 meV in the second, and that gain is counted. One that runs out of steps may have up to 50 meV left. The size correction (after Kumagai and Oba) uses a static permittivity of 25 to 42 by axis.", "Only its likeliest places were calculated, so a lower one may have been missed. Only the nearest neighbours are listed, so longer bonds may be left out. In such a compound of Nb, HSE06's gap may be too wide as well as too narrow, and the levels' depths err with it. The edges' error also passes into the formation energies of charged states, and of those with a shallow or localised carrier.", "The remaining notes are on the crystal's structure and ground state.", "The gap in r²SCAN is typically 20 to 30% too narrow, by our tests."], "caution": "Some of these results are doubtful; see the notes after them.", "values": {"host_band_gap_eV": 3.05, "stable_charges": [1, 0], "transition_levels": [{"charges": "+1/0", "above_valence_band_eV": 3.04, "below_conduction_band_eV": 0.01, "kind": "shallow donor"}], "formation_energy_with_fermi_level_at_valence_band_top_eV": {"+1": -2.64, "0": 0.4}, "formation_energy_with_fermi_level_in_mid_gap_eV": -1.11, "growth_for_these_energies": {"favours_the_defect": "most", "chemical_potentials_from_elements_at_0_K_eV": {"H": -0.71}, "in_equilibrium_with": ["H₂ gas at 1000 K and 1 bar"]}}, "structure": {"cell": {"a": 3.809, "b": 14.487, "c": 15.202, "alpha": 104.89, "beta": 97.24, "gamma": 97.51}, "sites": [["Nb", "1a", 0, 0, 0], ["Nb", "1a", 0.008, 0.8072, 0.262], ["Nb", "1a", 0.0754, 0.6235, 0.5349], ["Nb", "1a", 0.1689, 0.0757, 0.2613], ["Nb", "1a", 0.2097, 0.8895, 0.5351], ["Nb", "1a", 0.3432, 0.1587, 0.5313], ["Nb", "1a", 0.423, 0.1159, 0.7341], ["Nb", "1a", 0.5553, 0.3851, 0.7303], ["Nb", "1a", 0.6019, 0.1988, 0.0042], ["Nb", "1a", 0.688, 0.651, 0.7304], ["Nb", "1a", 0.7101, 0.4674, 0.0036], ["Nb", "1a", 0.768, 0.2745, 0.2655], ["Nb", "1a", 0.8255, 0.9214, 0.733], ["Nb", "1a", 0.8357, 0.7285, -0.0005], ["Nb", "1a", 0.928, 0.5461, 0.266], ["Nb", "1a", 0.9405, 0.3532, 0.5325], ["O", "1a", 0.0117, 0.481, 0.5476], ["O", "1a", 0.0267, 0.3696, 0.6881], ["O", "1a", 0.0755, 0.1592, 0.9925], ["O", "1a", 0.0913, 0.0523, 0.1314], ["O", "1a", 0.1092, 0.9524, 0.2643], ["O", "1a", 0.1387, 0.871, 0.4155], ["O", "1a", 0.1511, 0.7612, 0.5462], ["O", "1a", 0.1703, 0.6519, 0.6942], ["O", "1a", 0.2131, 0.4517, 0.9858], ["O", "1a", 0.2555, 0.2392, 0.2746], ["O", "1a", 0.2619, 0.1178, 0.4089], ["O", "1a", 0.3082, 0.0476, 0.5731], ["O", "1a", 0.3274, 0.9517, 0.7067], ["O", "1a", 0.3563, 0.7397, 0.9881], ["O", "1a", 0.4061, 0.5345, 0.2771], ["O", "1a", 0.4386, 0.3228, 0.5587], ["O", "1a", 0.4579, 0.227, 0.6925], ["O", "1a", 0.5049, 0.1567, 0.8565], ["O", "1a", 0.5127, 0.0353, 0.9908], ["O", "1a", 0.5456, 0.8228, 0.2799], ["O", "1a", 0.5936, 0.6226, 0.571], ["O", "1a", 0.614, 0.5133, 0.7192], ["O", "1a", 0.6228, 0.4037, 0.85], ["O", "1a", 0.6622, 0.3221, 1.0011], ["O", "1a", 0.677, 0.2222, 0.134], ["O", "1a", 0.6936, 0.1153, 0.273], ["O", "1a", 0.7388, 0.905, 0.5773], ["O", "1a", 0.7534, 0.7935, 0.7177], ["O", "1a", 0.7692, 0.695, 0.8523], ["O", "1a", 0.7851, 0.5934, 0.9846], ["O", "1a", 0.8139, 0.5069, 0.1333], ["O", "1a", 0.8325, 0.3995, 0.2702], ["O", "1a", 0.8555, 0.3051, 0.4093], ["O", "1a", 0.869, 0.1975, 0.5442], ["O", "1a", 0.8972, 0.0771, 0.7213], ["O", "1a", 0.9118, 0.9694, 0.8561], ["O", "1a", 0.9329, 0.8749, 0.9952], ["O", "1a", 0.9397, 0.7677, 0.1322], ["O", "1a", 0.9814, 0.6812, 0.2809], ["O", "1a", 0.9927, 0.5796, 0.4129]], "relaxed_in": "r²SCAN", "starting_structure": "a calculated one from the Materials Project"}, "ground_state": {"method": "r²SCAN", "program": "our DFT code", "energy_above_hull_meV_per_atom": 0, "magnetic_order": "none"}, "notes_on_the_results": {"notes": ["Aligned by the mean electrostatic potential, HSE06's valence-band top lies 0.64 eV below r²SCAN's, and its conduction-band bottom 0.26 eV above r²SCAN's, whose gap is 2.15 eV with the supercell's settings. Unless it is said below, a deep level stays put while those edges move, so its depth changes by that edge's shift.", "The level (+1/0) is shallow: no deeper state of its electron was found by a search that began in PBEsol, and a hydrogen-like model with a calculated band mass of 0.69 free-electron masses binds it by roughly 0.01 eV.", "At a charge of +1, it has 1 O at 0.96 Å.", "With the Fermi level at the valence-band top, the formation energy is 4.88 eV at a charge of −1. By these runs that charge is never stable, and in a larger cell the defect may not keep it.", "H₂ is taken as no richer than at 1000 K and 1 bar, and all else is at 0 K. Steam and hydrogen's other gaseous compounds are counted only as solids at 0 K, so in a crystal that hydrogen reduces easily the true formation energy is higher. With the Fermi level less than 2.64 eV above the valence-band top its energy is below zero, so it would form until it had pushed the Fermi level back.", "Another form of this crystal is 4 meV per atom lower, so this one may be unstable to a distortion that this supercell can't hold."]}, "run_times": {"this_property": ["Our DFT code, r²SCAN single point, 2 runs (56 atoms): 33 s (16 k-points) and 87 s (56 k-points) on 16 vCPUs (Intel Xeon).", "Our DFT code, HSE06 single point with band energies (56 atoms, 10 k-points, bands at 3 k-points): 11 min on 32 vCPUs (Intel Xeon).", "Our DFT code, r²SCAN single point with band energies (56 atoms, 24 k-points, bands at 4 k-points): 13 s on 16 vCPUs (AMD EPYC).", "Our DFT code, r²SCAN DFPT Γ-point phonons, permittivity and Born charges with their ground state (56 atoms, 24 k-points, further k-points of its own for the field's response): 20 min on 16 vCPUs (AMD EPYC).", "pydefect, finite-size charge corrections, 13 runs: 2 to 5 s each on 4 vCPUs, summing to 42 s.", "Its runs, timed or not, include those on the perfect crystal, and any on an element, but not those behind its hull of competing phases."]}}